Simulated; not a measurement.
{"formula": "LaAgIn", "space_group": "Imm2", "property": "optical response and colour of a metal", "method": {"name": "r²SCAN", "program": "dft", "known_error": "In our tests on 21 metals, its reflectance near 633 nm missed the measured one by 4 percentage points in the median, but by 19 to 28 in copper, TiN and AuAl₂, and in an earlier test by 38 in VN."}, "notes": ["The spectrum is that of independent particles, without local fields or spin–orbit coupling. The free electrons' damping isn't calculated, but taken as 0.1 eV. The transitions between bands are smeared by 0.1 eV, and their lifetimes, which would smooth peaks and dips, are left out.", "A reflectance is a flat surface's at normal incidence, and the colour is that of its mirror reflection in daylight. They and ε are means over polarisations. The film is free-standing and has that mean ε, and the sunlight is AM1.5G. The sphere is far smaller than the wavelength, and a value for a range is a mean over photon energy.", "r²SCAN puts the filled d bands of Ag too high, so any transitions from them begin too low, in a true metal by some tenths of an eV. r²SCAN misplaces the f levels of La, so the transitions from or to them are unreliable.", "The lowest plasmon is taken as the first energy at which ε₁ rises through zero with an ε₂ under 2, or under 5 if that zero is sharp. The strongest peak of energy loss can lie far higher. Over 8 eV ε₁ often grazes zero, so the plasmon can be many eV wide, and another zero could have counted. Its energy hasn't been tested against measurement."], "values": {"unscreened_plasma_energy_of_free_electrons_eV": 2.37, "least_unscreened_plasma_energy_over_polarisations_eV": 2.22, "polarisation_of_plasmon_and_onset": "along a", "lowest_plasmon_eV": 11.39, "interband_onset_eV": null, "reflectance_percent": {"450 nm": 46, "550 nm": 57, "633 nm": 57, "650 nm": 57}, "permittivity_at_633_nm": {"ε1": -3.4, "ε2": 20}, "interband_ε2": {"0.5 eV": 33, "0.75 eV": 41, "1 eV": 41, "1.25 eV": 26, "1.5 eV": 26, "2 eV": 19, "3 eV": 8.5, "5 eV": 5.6}, "plasmonic_quality_−ε1/ε2_at_633_nm": 0.17, "colour_CIELAB": {"L*": 80, "a*": -4, "b*": 10, "C*": 10}, "sunlight_absorbed_by_an_opaque_piece_percent": 44, "daylight_through_a_10_nm_film_percent": 27, "width_of_hyperbolic_range_eV": 0.0, "absorption_of_a_small_sphere_in_water_um2_per_um3": {"400 to 700 nm": 21, "700 to 1350 nm": 5.0}, "mean_interband_ε2_from_800_to_2500_nm": 34}, "structure": {"cell": {"a": 4.926, "b": 7.648, "c": 8.425}, "sites": [["La", "2a", 0, 0, 0], ["La", "2b", 0, 0.5, 0.0541], ["Ag", "4d", 0, 0.2198, 0.3621], ["In", "4d", 0, 0.2965, 0.6945]], "relaxed_in": "r²SCAN", "starting_structure": "a calculated one from the Alexandria database"}, "ground_state": {"method": "r²SCAN", "program": "dft", "energy_above_hull_meV_per_atom": 0, "magnetic_order": "none"}, "notes_on_the_results": {"notes": ["The free electrons' plasma energy is 2.37 eV (2.6 along a, 2.3 along b and 2.2 along c). The plasmon is given for light polarised along a, where the crystal conducts best. That polarisation's ε₁ first rises through zero at 0.47 eV, but with an ε₂ of 42 that is too damped to count as a plasmon. The lowest zero that is sharp, or has little loss, is the plasmon at 11.39 eV.", "Up to 8 eV, the mean ε₂ of the transitions between bands has local peaks of 45 at 0.9 eV and 9.8 at 4.0 eV. For light polarised along a, the ε₂ of the transitions between bands is already over 1 at 0.3 eV, the lowest energy that is looked at, so no onset is given. A clear window, in which it stays under 1 just above the plasmon, is looked for only where the plasmon lies under 5 eV.", "At 633 nm, depending on the polarisation, it reflects 57% along a, 55% along b and 60% along c, a contrast of 5 points.", "Between 0.5 and 5 eV, a small sphere of it in water absorbs with its most prominent peak at 4.96 eV, where its cross-section for each volume is 86 μm² per μm³ and ε is −2.5 + 5.0i for the polarisation that absorbs most. The sphere's plasmon needs ε₁ near −3.5 and a small ε₂.", "From 2.85 eV to 3.78 eV, ε₁ is negative for one polarisation and positive for another, and that is the widest of several such stretches. But to count as hyperbolic it has to be larger in size than ε₂ in both, and no such range is 0.05 eV wide. Within that stretch it comes nearest at 3.54 eV, where ε is 1.8 + 9.2i along a, −2.4 + 6.8i along b and 2.7 + 7.6i along c."]}, "run_times": {"this_property": ["r²SCAN single point with independent-particle optics (6 atoms, 360 k-points, 113 bands, k·p interpolation between the k-points): 1.9 min on 4 vCPUs (AMD EPYC)."]}}